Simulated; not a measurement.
{"formula": "MgTiCu4", "space_group": "P4/mmm", "property": "relaxed structure and formation energy", "method": {"name": "r²SCAN", "program": "dft", "known_error": "On alloys and other crystals with few anions or none in our tests, it missed measured formation enthalpies by 0.05 eV per atom and volumes by 1.5% on average. Its competing phases and elements may have used any of our builds. Put on one zero, their energies agreed within 0.13 meV per atom in nine of ten, but about one magnetic run in fifty ended in another state."}, "notes": ["A learned potential took the relaxation's first steps, and DFT finished it. No distortion of lower symmetry was looked for, except any that an order of spins or orbitals brings, so the crystal may be unstable against one.", "The hull is built from a list of measured and predicted phases of these elements, in the same method. Most of those were relaxed by a learned potential and then loosely by DFT, which in a few left the potential's cell as it was.", "In our tests the cohesive energies of 22 transition metals missed by 0.4 eV per atom on average, and a compound carries its elements' errors in proportion.", "The states at the Fermi level are averaged over about 0.1 eV.", "A label such as Cu1 counts that element's sites, in the structure's order.", "The formation energy is relative to hcp Mg, ω-Ti (lower in r²SCAN than its usual form) and fcc Cu.", "Our list of phases has no other structure of this formula, so none was compared.", "r²SCAN can give a metal moments that are too large, or that the real one lacks, and can choose the wrong order."], "caution": "Some of these results are doubtful; see the notes after them.", "structure": {"cell": {"a": 3.091, "c": 8.484}, "sites": [["Mg", "1a", 0, 0, 0], ["Ti", "1d", 0.5, 0.5, 0.5], ["Cu", "2g", 0, 0, 0.3314], ["Cu", "2h", 0.5, 0.5, 0.1846]], "relaxed_in": "r²SCAN", "before_relaxation": {"source": "a calculated one from the Alexandria database", "space_group": "P4/mmm", "cell": {"a": 3.135, "c": 8.509}, "sites": [["Mg", "1a", 0, 0, 0], ["Ti", "1d", 0.5, 0.5, 0.5], ["Cu", "2g", 0, 0, 0.3331], ["Cu", "2h", 0.5, 0.5, 0.1837]]}}, "values": {"formation_energy_eV_per_atom": -0.055, "energy_above_hull_meV_per_atom": 72, "cohesive_energy_eV_per_atom": 3.72, "band_gap_eV": 0.0, "states_at_fermi_level_per_eV_per_atom": 0.44, "unenhanced_sommerfeld_coefficient_mJ_per_K2_per_mol_of_atoms": 1.03, "density_g_per_cm3": 6.68, "volume_Å3_per_atom": 13.51, "magnetic_order": "antiferromagnetic", "kind_of_order_is_decided_in_this_method": false, "net_moment_μB_per_formula_unit": 0.0, "dimensions_of_bonding": 3, "is_polar": false, "nearest_neighbours_Å": {"Cu–Cu": 2.52, "Ti–Cu": 2.61, "Mg–Cu": 2.69}, "neighbours": {"Mg": "10 Cu (8 at 2.69 and 2 at 2.81 Å) and 4 Mg at 3.09 Å", "Ti": "10 Cu (8 at 2.61 and 2 at 2.68 Å) and 4 Ti at 3.09 Å", "Cu1": "5 Cu (4 at 2.52 and 1 at 2.86 Å), 4 Ti at 2.61 Å and 1 Mg at 2.81 Å", "Cu2": "9 Cu (4 at 2.52, 4 at 3.09 and 1 at 3.13 Å), 1 Ti at 2.68 Å and 4 Mg at 2.69 Å"}, "lowest_mixture_of_other_formulas": [{"formula": "MgCu2", "space_group": "Fd-3m", "share_of_atoms": 0.5, "formation_energy_eV_per_atom": -0.126, "structure_is_from": "the Materials Project"}, {"formula": "TiCu2", "space_group": "Cmcm", "share_of_atoms": 0.5, "formation_energy_eV_per_atom": -0.129, "structure_is_from": "the Materials Project"}], "energy_above_that_mixture_meV_per_atom": 72}, "notes_on_the_results": {"notes": ["The magnetic order is undecided, since the lowest states are too close to rank with confidence."]}, "run_times": {"relaxation_and_ground_state": ["The learned potential PET-MAD, first guess at the structure, which DFT may not use (6 atoms): 12 s on 4 vCPUs (AMD EPYC).", "r²SCAN single point, 9 runs: from 7 s (6 atoms, 588 k-points, light settings) to 26 s (12 atoms, 324 k-points, spin-polarised, light settings) on 4 vCPUs (AMD EPYC), summing to 2.1 min.", "r²SCAN single point, 6 runs (spin-polarised): from 14 s (12 atoms, 400 k-points, light settings) to 36 s (24 atoms, 256 k-points, light settings) on 16 vCPUs, summing to 2.2 min.", "r²SCAN relaxation (6 atoms, 432 k-points, spin-polarised, 6 steps): 23 s on 4 vCPUs (AMD EPYC).", "r²SCAN single point, 2 runs (12 atoms, spin-polarised, light settings): 47 s (294 k-points) and 64 s (400 k-points) on 4 vCPUs (AMD EPYC).", "r²SCAN single point with band energies (12 atoms, 484 k-points, bands at 162 k-points, spin-polarised): 22 s on 16 vCPUs (AMD EPYC).", "Together these used 59 vCPU-minutes."]}}